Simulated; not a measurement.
{"formula": "BaCrSeO6", "space_group": "C2", "property": "refractive index and optical absorption", "method": {"name": "r²SCAN by independent particles, moved to HSE06's gap, without excitons, local fields, phonons or spin–orbit coupling", "program": "dft", "known_error": "We have no test on magnets, and in our tests on 54 other crystals with direct gaps over 1.2 eV, it missed the refractive index measured below the gap by 3% on average."}, "notes": ["The onsets share the error of HSE06's gap. In our tests on 44 magnetic insulators of 3d metals, HSE06 missed the measured gap, mostly an edge of absorption, by 0.7 eV on average, and was usually too wide.", "The remaining notes are on the crystal's structure and ground state.", "r²SCAN can choose the wrong magnetic order, or give one to a crystal that really has none."], "caution": "Some of these results are doubtful; see the notes after them.", "structure": {"cell": {"a": 5.05, "b": 8.49, "c": 5.776, "beta": 91.51}, "sites": [["Ba", "2a", 0, 0, 0], ["Cr", "2b", 0, 0.6727, 0.5], ["Se", "2b", 0, 0.3296, 0.5], ["O", "4c", 0.1106, 0.4887, 0.68], ["O", "4c", 0.183, 0.1935, 0.6797], ["O", "4c", 0.2078, 0.8007, 0.6839]], "relaxed_in": "r²SCAN", "starting_structure": "a calculated one from the Alexandria database"}, "values": {"refractive_index_at_long_wavelengths": 1.97, "electronic_permittivity": 3.9, "refractive_index_at_589_nm": 2.03, "refractive_index_at_589_nm_by_polarisation": {"at 19° from c": 1.92, "at 9° from b": 2.06, "at 22° from a": 2.12}, "birefringence_at_long_wavelengths": 0.165, "birefringence_at_589_nm": 0.202, "abbe_number": 18, "onset_of_direct_absorption_at_1_per_μm_eV": 2.89, "onset_above_band_gap_eV": 0.0, "onset_of_direct_absorption_at_10_per_μm_eV": 4.33, "direct_absorption_at_589_nm_per_μm": 0, "efficiency_of_an_ideal_solar_cell_0.5_μm_thick_by_direct_absorption_percent": 4.2}, "ground_state": {"method": "r²SCAN", "program": "dft", "energy_above_hull_meV_per_atom": 149, "magnetic_order": "antiferromagnetic"}, "notes_on_the_results": {"notes": ["Every transition is moved up by 1.90 eV, which makes the least direct gap 2.89 eV, as in HSE06. That is also its band gap.", "The transition across r²SCAN's least direct gap is weak: its Kane energy 2|p|²/m is 0.01 eV, as a mean over polarisations. No transition at that point up to 3.0 eV higher has a mean Kane energy of 1 eV.", "The polarisations' onsets lie close together: their spread, from where one reaches 1 per μm to where all do, is 0.08 eV.", "Up to 10 eV, the mean ε₂, smoothed, has 5 peaks, of which the lowest in energy and the most prominent are 0.57 at 3.0 eV, 2.5 at 4.5 eV, 4.6 at 8.0 eV and 2.7 at 9.1 eV.", "Sunlight (AM1.5G) offers 2.5 mA/cm² above the band gap of 2.89 eV, of which a film 500 nm thick on a mirror, with no reflection at its front, absorbs 1.8. With only the radiative loss of a perfect absorber with that gap, a film's efficiency would be 4.2%. That is as uncertain as the absorption near the edge.", "The shift exceeds the gap that it corrects, so the strength of the absorption near the edge is uncertain. Where that absorption is strong, the index is uncertain too, even at long wavelengths. In a magnet one shift for all transitions is crude, and those within an ion's own shell, which colour many such crystals, are missing. Its magnetic order, with its orbitals, has less symmetry than the given structure, and so adds to any difference between polarisations. Domains, or warmth, would average that part out.", "The remaining notes are on the crystal's structure and ground state.", "Without a U, the gap in r²SCAN of a compound with moments on an open d shell can be several times too narrow."]}, "run_times": {"this_property": ["HSE06 single point with band energies (18 atoms, 32 k-points, bands at 2 k-points, spin-polarised): 97 s on 16 vCPUs (AMD EPYC).", "r²SCAN single point with independent-particle optics, 2 runs (18 atoms, 192 k-points, spin-polarised): 66 s (1 k-point for the optics, 44 empty bands) and 30 min (74 empty bands) on 16 vCPUs (AMD EPYC).", "Together these used 8.6 vCPU-hours."]}}